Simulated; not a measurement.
{"formula": "Ca(O2)2", "space_group": "P2/m", "property": "refractive index and optical absorption", "method": {"name": "r²SCAN+rVV10 by independent particles, moved to HSE06's gap, without excitons, local fields, phonons or spin–orbit coupling", "program": "dft", "known_error": "We have no test on magnets, and in our tests on 54 other crystals with direct gaps over 1.2 eV, it missed the refractive index measured below the gap by 3% on average."}, "notes": ["The onsets share the error of HSE06's gap. We have no test on such magnets, and in our tests on 44 magnetic insulators of 3d metals HSE06 missed the measured gap by 0.7 eV on average.", "The remaining notes are on the crystal's structure and ground state.", "Where the moments lie on non-metals, the gap in r²SCAN+rVV10 can be far narrower than a hybrid functional's.", "r²SCAN+rVV10 can choose the wrong magnetic order, or give one to a crystal that really has none."], "caution": "Some of these results are doubtful; see the notes after them.", "values": {"refractive_index_at_long_wavelengths": 1.75, "electronic_permittivity": 3.05, "refractive_index_at_589_nm": 1.91, "refractive_index_at_589_nm_by_polarisation": {"along b": 1.77, "nearly perpendicular to the bc plane": 1.87, "at 7° from c": 2.07}, "birefringence_at_long_wavelengths": 0.263, "birefringence_at_589_nm": 0.296, "abbe_number": null, "onset_of_direct_absorption_at_1_per_μm_eV": 2.36, "onset_above_band_gap_eV": 0.02, "onset_of_direct_absorption_at_10_per_μm_eV": 2.57, "direct_absorption_at_589_nm_per_μm": 0, "efficiency_of_an_ideal_solar_cell_0.5_μm_thick_by_direct_absorption_percent": 14.9}, "structure": {"cell": {"a": 3.239, "b": 3.191, "c": 6.484, "beta": 97.14}, "sites": [["Ca", "1a", 0, 0, 0], ["O", "2m", 0.1049, 0, 0.4293], ["O", "2n", 0.4713, 0.5, 0.8828]], "relaxed_in": "r²SCAN+rVV10", "starting_structure": "a calculated one from the Alexandria database"}, "ground_state": {"method": "r²SCAN+rVV10", "program": "dft", "energy_above_hull_meV_per_atom": 87, "magnetic_order": "antiferromagnetic"}, "notes_on_the_results": {"notes": ["Every transition is moved up by 1.44 eV, which makes the least direct gap 2.36 eV, as in HSE06. That is also its band gap, to within 0.02 eV.", "The transition across r²SCAN+rVV10's least direct gap is weak: its Kane energy 2|p|²/m is 0.05 eV, as a mean over polarisations. No transition at that point up to 3.0 eV higher has a mean Kane energy of 1 eV.", "Some polarisation reaches 1 per μm at 2.36 eV, and at 2.48 eV all of them do, a spread of 0.12 eV. The first polarisation lies along b and the last perpendicular to the ab plane, 90° apart.", "Up to 9 eV, the mean ε₂, smoothed, has peaks of 2.3 at 2.7 eV, 1.5 at 3.3 eV, 2.1 at 4.7 eV and 0.78 at 7.4 eV.", "The mean index rises by 0.3180 from 656 to 486 nm, for an Abbe number of 2.9, which doesn't count, since the crystal absorbs at or near those wavelengths.", "Sunlight (AM1.5G) offers 8.2 mA/cm² above the band gap of 2.35 eV, of which a film 500 nm thick on a mirror, with no reflection at its front, absorbs 7.9. With only the radiative loss of a perfect absorber with that gap, a film's efficiency would be 14.9%. That is as uncertain as the absorption near the edge.", "The shift exceeds the gap that it corrects, so the strength of the absorption near the edge is uncertain. Where that absorption is strong, the index is uncertain too, even at long wavelengths. In a magnet one shift for all transitions is crude, and those within an ion's own shell, which colour many such crystals, are missing. Local fields, which are strong in a molecule or a molecular ion, would lower the index most along its bonds, and can halve the birefringence.", "The remaining notes are on the crystal's structure and ground state.", "The crystal's strongest bonds, judged by their lengths, formed layers before its relaxation, and now form a three-dimensional network."]}, "run_times": {"this_property": ["HSE06 single point with band energies (10 atoms, 60 k-points, bands at 6 k-points, spin-polarised): 22 s on 16 vCPUs (AMD EPYC).", "r²SCAN+rVV10 single point with independent-particle optics, 2 runs (10 atoms, 300 k-points, spin-polarised): 15 s (1 k-point for the optics, 24 empty bands) and 2.2 min (40 empty bands) on 16 vCPUs (AMD EPYC).", "Together these used 46 vCPU-minutes."]}}